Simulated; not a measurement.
{"formula": "Ba2BiRuO6", "space_group": "Fm-3m", "property": "orbital make-up of the electronic states", "method": {"name": "r²SCAN, with Löwdin's projections of the states", "program": "our DFT code", "known_error": "In our tests on 61 crystals, our DFT code and VASP agreed within 0.05 eV on a centre and 1 point on a share nine times in ten, but another choice of orbitals often changes a share by 10 to 60% of itself, and typically moves a centre by 0.1 eV, or by 0.3 for an early metal's d and 0.7 for a metal's p."}, "notes": ["Our DFT code projects the states on free atoms' orbitals, made orthogonal by Löwdin's method, and our own script averages over energy, so counts and shares are approximate.", "A shell's centre is the mean energy of the middle 80% of its filled states, over all its element's atoms, and its marks are the means around their 10% and 90% points. Its count includes its share of the bonds, so a formally empty shell has one too.", "What a shell has below the lowest energy that is counted, as in the 2s bands of N, O and F, is left out, so its count can be short.", "Energies are from the valence-band top, and states are counted down to −12 eV, or −17 for Ba 5p and Bi 6s. A shell may have gaps between its marks, so its centre is a mean and needn't be a level. Weight in a distant band can pull a mark far out, and the centre too.", "The shares of the highest filled and the lowest empty state are means over any states that are degenerate with them. Those within 0.3 eV can differ, since a flatter band nearby can outweigh that state.", "The rest of the states lies in shells that aren't named, such as most elements' outer s, or in no orbital, as between the atoms. Most metals' empty p shells aren't projected on, so their neighbours' counts and shares take in part of that weight.", "The empty d shell of Ba is projected on for the shares, and not for the counts.", "The d shell of Ba is wide enough to take in part of the neighbours' states, so its weight in the filled states can be too high.", "These states are calculated without spin–orbit coupling, which would split Ba 5p and Bi 6p.", "The remaining notes are on the crystal's structure and ground state.", "With spin–orbit coupling a gap in r²SCAN is usually too narrow, so it needn't be nearer the real one than the gap without.", "The magnetic orders were compared without spin–orbit coupling, which is strong on Ru, and can change which is lowest.", "r²SCAN can choose the wrong magnetic order, or give one to a crystal that really has none."], "caution": "The crystal's structure or ground state is in some doubt; see the notes after the results.", "structure": {"cell": {"a": 8.487}, "sites": [["Ba", "8c", 0.25, 0.25, 0.25], ["Bi", "4a", 0, 0, 0], ["Ru", "4b", 0.5, 0.5, 0.5], ["O", "24e", 0.2691, 0, 0]], "relaxed_in": "r²SCAN", "starting_structure": "a calculated one from the Alexandria database"}, "values": {"filled_shells": {"Ba 5p": {"electrons_per_atom": 5.9, "centre_eV": -12.18, "lower_mark_eV": -12.4, "upper_mark_eV": -11.7}, "Bi 6s": {"electrons_per_atom": 1.7, "centre_eV": -8.41, "lower_mark_eV": -10.6, "upper_mark_eV": -0.9}, "Bi 6p": {"electrons_per_atom": 1.2, "centre_eV": -5.13, "lower_mark_eV": -6.6, "upper_mark_eV": -2.3}, "Ru 4d": {"electrons_per_atom": 5.5, "centre_eV": -4.53, "lower_mark_eV": -6.4, "upper_mark_eV": -0.9}, "O 2p": {"electrons_per_atom": 5.0, "centre_eV": -3.12, "lower_mark_eV": -5.9, "upper_mark_eV": -1.4}}, "shares_within_0.3_eV_of_the_valence_band_top_percent": {"O 2p": 69, "Bi 6s": 23, "Ru 4d": 3, "Bi 6p": 1, "the rest": 4}, "shares_within_0.3_eV_of_the_conduction_band_bottom_percent": {"Ru 4d": 63, "O 2p": 27, "Ba 5d": 4, "Bi 6p": 2, "the rest": 3}, "shares_of_the_highest_filled_state_percent": {"O 2p": 72, "Bi 6s": 25, "the rest": 3}, "shares_of_the_lowest_empty_state_percent": {"Ru 4d": 66, "O 2p": 22, "Ba 5d": 7, "the rest": 5}}, "ground_state": {"method": "r²SCAN", "program": "our DFT code", "energy_above_hull_meV_per_atom": 0, "magnetic_order": "antiferromagnetic"}, "notes_on_the_results": {"notes": ["The highest energy at which Ba 5p holds most of the states is −11.99 eV, and the next band begins 1.20 eV above that.", "The remaining notes are on the crystal's structure and ground state.", "Without a U, the gap in r²SCAN of a compound with moments on an open d shell can be several times too narrow."]}, "run_times": {"this_property": ["Our DFT code, r²SCAN single point with density of states, 2 runs (20 atoms, 100 k-points, 567-point k-mesh for the density of states, spin-polarised): 34 to 37 s each on 16 vCPUs (AMD EPYC).", "Of these, the runs added for the analysis of the shells (methods run: r²SCAN) used 9.1 vCPU-minutes.", "Of these, the runs added for the analysis of the band edges (methods run: r²SCAN) used 9.9 vCPU-minutes.", "A calculation may also rest on runs that weren't added for it."]}}